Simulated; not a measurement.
{"formula": "KSc(SO4)2", "space_group": "P-3m1", "property": "band gap under pressure", "method": {"name": "r²SCAN, from cells of slightly less and more volume with the shape and atoms relaxed, at 0 K", "program": "dft", "known_error": "In our tests of r²SCAN on nine mostly stiff crystals without moments, the gap's dE/d ln V was on average 1.0 eV from the measured one and its dE/dP 7 meV per GPa, though a soft crystal's error per GPa can be many times that."}, "notes": ["The remaining notes are on the crystal's structure and ground state.", "The gap in r²SCAN is typically 20 to 30% too narrow, by our tests."], "caution": "Some of these results are doubtful; see the notes after them.", "structure": {"cell": {"a": 5.244, "c": 7.539}, "sites": [["K", "1a", 0, 0, 0], ["Sc", "1b", 0, 0, 0.5], ["S", "2d", "1/3", "2/3", 0.2626], ["O", "2d", "1/3", "2/3", 0.0712], ["O", "6i", 0.1805, 0.8195, 0.3323]], "relaxed_in": "r²SCAN", "starting_structure": "a calculated one from the Materials Cloud three-dimensional crystals database, as copied in the data set Massive Atomic Diversity"}, "values": {"gap_slope_with_pressure_meV_per_GPa": -1.3, "gap_slope_with_log_volume_eV": 0.03, "least_direct_gap_slope_with_log_volume_eV": -0.26, "hydrostatic_bulk_modulus_GPa": 23.4}, "ground_state": {"method": "r²SCAN", "program": "dft", "energy_above_hull_meV_per_atom": 13, "band_gap_eV": 4.69, "magnetic_order": "none"}, "notes_on_the_results": {"notes": ["With 2% less and more volume (steps of 0.02 in ln V), and the shape and atoms relaxed, the pressure changes by +0.51 and −0.42 GPa, which is a bulk modulus of 23.4 GPa. Each 1% of volume changes a by 0.08% and c by 0.83%.", "The r²SCAN gap changes by +1 meV when squeezed and by +2 meV when stretched, so dE/d ln V is 0.03 eV and dE/dP is −1.3 meV per GPa. The two sides differ, so that slope is rough.", "The least direct gap changes by +6 meV when squeezed and by −5 meV when stretched, so its dE/d ln V is −0.26 eV and its dE/dP is 11.2 meV per GPa.", "Its elastic constants didn't settle whether the structure is mechanically stable, and these results are for it with its symmetry kept.", "A slope of under 1 eV in the volume is within the method's error, so even its sign is unsure.", "The remaining notes are on the crystal's structure and ground state.", "The crystal lies 13 meV per atom above another structure of this formula, one from the Materials Project in space group C2/m."]}, "run_times": {"this_property": ["r²SCAN relaxation in a fixed cell, 5 runs (12 atoms, 240 k-points): from 8 s (2 steps) to 12 s (5 steps) on 16 vCPUs (AMD EPYC), summing to 47 s.", "r²SCAN single point with band energies, 3 runs (12 atoms, 75 k-points, bands at 24 k-points): 9 s each on 4 vCPUs (AMD EPYC), summing to 27 s.", "Together these used 14 vCPU-minutes."]}}